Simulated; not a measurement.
{"formula": "C6H16Cl2P2Sn", "space_group": "P-1", "property": "relaxed structure and formation energy", "method": {"name": "r²SCAN+rVV10", "program": "dft", "known_error": "On molecular and organic crystals with hydrogen in our tests, none with a Hubbard U, it put 14 formation energies 0.1 eV per atom below their measured enthalpies, and made volumes 5% too small, on average. Its competing phases and elements may have used any of our builds. Put on one zero, their energies agreed within 0.13 meV per atom in nine of ten, but about one magnetic run in fifty ended in another state."}, "notes": ["The values with spin–orbit coupling rest on a further run, with no atom moved. All the others leave it out.", "The hull is built from a list of measured and predicted phases of these elements, in the same method. Most of those were relaxed by a learned potential and then loosely by DFT, which in a few left the potential's cell as it was.", "The formation energy leaves out zero-point energy, which matters with so much hydrogen.", "The cohesive energy is relative to free atoms, and not to free molecules.", "The groups are judged by their atoms' distances, and leave out bonds to metals.", "A label such as C1 counts that element's sites, in the structure's order.", "Our list of phases has no other structure of this formula, so none was compared.", "In a crystal of molecules, the gap in r²SCAN+rVV10 was typically 35 to 45% narrower than by G₀W₀ in our tests."], "structure": {"cell": {"a": 7.326, "b": 7.757, "c": 11.011, "alpha": 74.75, "beta": 80.12, "gamma": 76.86}, "sites": [["Sn", "2i", 0.0157, 0.0495, 0.278], ["C", "2i", 0.0234, 0.4561, 0.7158], ["C", "2i", 0.2597, 0.6389, 0.5083], ["C", "2i", 0.2932, 0.7684, 1.0001], ["C", "2i", 0.3662, 0.5463, 0.7609], ["C", "2i", 0.4311, 0.0558, 0.8082], ["C", "2i", 0.4672, 0.699, 0.7595], ["P", "2i", 0.1618, 0.6332, 0.6715], ["P", "2i", 0.3059, 0.872, 0.8316], ["H", "2i", 0.0023, 0.5831, 0.1811], ["H", "2i", 0.0992, 0.3395, 0.6775], ["H", "2i", 0.1109, 0.4907, 0.3234], ["H", "2i", 0.1461, 0.6949, 0.4487], ["H", "2i", 0.2007, 0.8632, 0.0523], ["H", "2i", 0.2351, 0.6449, 0.02], ["H", "2i", 0.3126, 0.4824, 0.8576], ["H", "2i", 0.3234, 0.5004, 0.4991], ["H", "2i", 0.3454, 0.1562, 0.8585], ["H", "2i", 0.3633, 0.7276, 0.4799], ["H", "2i", 0.4352, 0.7372, 0.0285], ["H", "2i", 0.4101, 0.352, 0.1876], ["H", "2i", 0.4618, 0.4393, 0.7206], ["H", "2i", 0.434, 0.9977, 0.1533], ["H", "2i", 0.4541, 0.116, 0.7069], ["H", "2i", 0.4831, 0.2331, 0.337], ["Cl", "2i", 0.1453, 0.2733, 0.0621], ["Cl", "2i", 0.2257, 0.0976, 0.5209]], "relaxed_in": "r²SCAN+rVV10", "before_relaxation": {"source": "a measured one from the Crystallography Open Database", "space_group": "P-1", "cell": {"a": 7.358, "b": 7.88, "c": 11.002, "alpha": 74.68, "beta": 79.59, "gamma": 78.04}, "sites": [["Sn", "2i", 0.013, 0.0502, 0.2777], ["C", "2i", 0.0173, 0.4712, 0.7055], ["C", "2i", 0.2653, 0.6526, 0.5069], ["C", "2i", 0.2856, 0.7763, 0.9998], ["C", "2i", 0.3535, 0.5552, 0.761], ["C", "2i", 0.4319, 0.0538, 0.8061], ["C", "2i", 0.4594, 0.7019, 0.7611], ["P", "2i", 0.1594, 0.6429, 0.6684], ["P", "2i", 0.3035, 0.8734, 0.8311], ["H", "2i", 0.0178, 0.5639, 0.2023], ["H", "2i", 0.0883, 0.3675, 0.6748], ["H", "2i", 0.0962, 0.4835, 0.336], ["H", "2i", 0.1703, 0.7069, 0.4497], ["H", "2i", 0.2086, 0.8631, 0.0456], ["H", "2i", 0.2273, 0.6694, 0.0196], ["H", "2i", 0.3051, 0.5, 0.8495], ["H", "2i", 0.318, 0.5316, 0.4967], ["H", "2i", 0.3601, 0.1425, 0.8521], ["H", "2i", 0.3653, 0.7246, 0.4862], ["H", "2i", 0.4111, 0.7437, 0.026], ["H", "2i", 0.4341, 0.3497, 0.1896], ["H", "2i", 0.4403, 0.4614, 0.7249], ["H", "2i", 0.4468, 0.9928, 0.1624], ["H", "2i", 0.4522, 0.1098, 0.7151], ["H", "2i", 0.4899, 0.2442, 0.3272], ["Cl", "2i", 0.145, 0.2734, 0.0647], ["Cl", "2i", 0.224, 0.1008, 0.5206]]}}, "values": {"formation_energy_eV_per_atom": -0.312, "energy_above_hull_meV_per_atom": 18, "cohesive_energy_eV_per_atom": 3.9, "band_gap_eV": 3.65, "gap_is_direct": false, "least_direct_gap_eV": 3.7, "density_g_per_cm3": 1.93, "volume_Å3_per_atom": 10.81, "magnetic_order": "none", "formation_energy_with_spin_orbit_eV_per_atom": -0.312, "band_gap_with_spin_orbit_eV": 3.62, "least_direct_gap_with_spin_orbit_eV": 3.67, "covalent_groups_of_non_metals_per_formula_unit": {"C6H16P2": 1}, "dimensions_of_bonding": 0, "is_polar": false, "nearest_neighbours_Å": {"C–H": 1.09, "C–P": 1.81, "Sn–P": 2.66, "H–Cl": 2.69}, "neighbours": {"Sn": "2 P at 2.66 and 2.70 Å and 2 Cl at 2.71 and 2.75 Å [SnP₂Cl₂, all to one side, with angles of 76 to 161°]", "C1, C2, C3 and C5": "3 H at 1.09 Å and 1 P at 1.81 Å", "C4 and C6": "2 H at 1.09 to 1.10 Å (107° apart), 1 C at 1.53 Å and 1 P at 1.83 Å (C–C–P 110 to 111°)", "P1 and P2": "3 C at 1.81 to 1.83 Å and 1 Sn at 2.66 to 2.70 Å", "H1, H2, H3, H4, H5, H6, H7, H8, H9, H10, H11, H12, H13, H14, H15 and H16": "1 C at 1.09 to 1.10 Å", "Cl1": "4 H at 2.69 to 2.82 Å (bonded to other atoms) and 1 Sn at 2.71 Å", "Cl2": "1 H at 2.69 Å (bonded to another atom) and 1 Sn at 2.75 Å"}, "lowest_mixture_of_other_formulas": [{"formula": "C4H12PCl", "space_group": "P6_3mc", "share_of_atoms": 0.667, "formation_energy_eV_per_atom": -0.318, "structure_is_by_analogy": true}, {"formula": "CH4", "space_group": "I-43m", "share_of_atoms": 0.185, "formation_energy_eV_per_atom": -0.258, "structure_is_from": "the Materials Project"}, {"formula": "SnCl2", "space_group": "Pnma", "share_of_atoms": 0.056, "formation_energy_eV_per_atom": -1.218, "structure_is_from": "the Materials Project"}, {"formula": "SnP2", "space_group": "Pa-3", "share_of_atoms": 0.056, "formation_energy_eV_per_atom": -0.064, "structure_is_by_analogy": true}, {"formula": "C", "share_of_atoms": 0.037}], "energy_above_that_mixture_meV_per_atom": 18}, "measured": ["Measured at 100 K: a = 7.358 Å, b = 7.880 Å, c = 11.002 Å, α = 74.68°, β = 79.59° and γ = 78.04° (Gurnani et al., Dalton Transactions, 2013; COD 7023111). The relaxed volume is 2.1% smaller. In the measured cell, the relaxed fractional coordinates put every atom but H within 0.15 Å of its measured place, and every H within 0.28 Å. A measured place of H is often rough, above all where it was found with X-rays, which hardly see H and put it too near the atom that it is bonded to.", "Measured: volume 11.05 Å³/atom (100 K, diffraction)."], "notes_on_the_results": {"notes": ["DFT reaches this structure both by itself and after a learned potential has taken the relaxation's first steps. No distortion of lower symmetry was looked for, except any that an order of spins or orbitals brings, so the crystal may be unstable against one.", "The strongest bonds, judged by their lengths, form separate SnC₆P₂H₁₆Cl₂ groups, and the shortest contact between those is H–H at 2.27 Å. Between atoms other than H it is Sn–Cl at 3.44 Å.", "The formation energy is relative to grey Sn, graphite, black P (measured enthalpies usually start from red P or else from white P, which lies higher), H₂ molecules and Cl₂ molecules.", "The relaxed crystal is itself among the listed phases, and the Materials Project or the COD lists a sample in its space group.", "No moments survive from a start with parallel spins.", "The band gap is indirect, from a point near k = (0.09, 0.13, 0.24) to a point near k = (0.17, 0.17, −0.11). At their nearest, the two edges' k-points lie 0.23 Å⁻¹ apart. The least direct gap lies at a point near k = (0.11, 0.11, 0). Here k is in the reciprocal axes of the conventional cell."]}, "run_times": {"relaxation_and_ground_state": ["The learned potential PET-MAD, first guess at the structure, which DFT may not use (54 atoms): 35 s on 4 vCPUs (AMD EPYC).", "r²SCAN+rVV10 single point, 3 runs (54 atoms, 18 k-points): from 4 s to 12 s (spin-polarised) on 16 vCPUs (AMD EPYC), summing to 25 s.", "r²SCAN+rVV10 relaxation, 3 runs (54 atoms): from 12 s (12 k-points, 7 steps) to 23 s (18 k-points, 13 steps) on 16 vCPUs (AMD EPYC), summing to 52 s.", "r²SCAN+rVV10 single point with band energies, 3 runs (54 atoms, 18 k-points): from 7 s (bands at 15 k-points) to 19 s (bands at 89 k-points) on 16 vCPUs (AMD EPYC), summing to 37 s.", "r²SCAN+rVV10+SOC single point with band energies (54 atoms, 18 k-points, bands at 17 k-points): 17 s on 16 vCPUs (AMD EPYC).", "Together these used 37 vCPU-minutes."]}}